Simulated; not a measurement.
{"formula": "CaLa2MgN", "space_group": "P4/mmm", "property": "electric field gradients and quadrupole couplings", "method": {"name": "r²SCAN+rVV10", "program": "dft", "known_error": "In our tests on 74 crystals, 83 quadrupole couplings of various elements lay typically 10% from the measured ones, and within 25% four times in five, though small ones can be far off."}, "notes": ["The gradients are for atoms at rest. Vzz is the tensor's principal value of largest size. A coupling is the size of eQVzz/h, for the isotope's tabulated quadrupole moment Q (Stone, IAEA, INDC(NDS)-0833, 2021)."], "caution": "Some of these results are doubtful; see the notes after them.", "values": {"sites": {"Ca": {"Vzz_1e21_V_per_m2": -5.53, "asymmetry": 0.0, "isotope": "43Ca", "quadrupole_coupling_size_MHz": 5.45, "highest_NQR_line_MHz": 1.17}, "La": {"Vzz_1e21_V_per_m2": -29.8, "asymmetry": 0.29, "isotope": "139La", "quadrupole_coupling_size_MHz": 149, "highest_NQR_line_MHz": 31.6}, "Mg": {"Vzz_1e21_V_per_m2": 0.37, "asymmetry": 0.0, "isotope": "25Mg", "quadrupole_coupling_size_MHz": 1.8, "highest_NQR_line_MHz": 0.539}, "N": {"Vzz_1e21_V_per_m2": 2.11, "asymmetry": 0.0, "Vzz_axis": "along c (towards a neighbouring Ca)", "isotope": "14N", "quadrupole_coupling_size_MHz": 1.04, "highest_NQR_line_MHz": 0.781}}}, "structure": {"cell": {"a": 5.153, "c": 5.024}, "sites": [["Ca", "1a", 0, 0, 0], ["La", "2e", 0, 0.5, 0.5], ["Mg", "1c", 0.5, 0.5, 0], ["N", "1b", 0, 0, 0.5]], "relaxed_in": "r²SCAN+rVV10", "starting_structure": "a calculated one from the Alexandria database"}, "ground_state": {"method": "r²SCAN+rVV10", "program": "dft", "energy_above_hull_meV_per_atom": 39, "magnetic_order": "none"}, "notes_on_the_results": {"notes": ["By Löwdin's projections, N's p orbital along the axis of Vzz holds 1.38 electrons, and the two across it 1.41 each on average. These counts move charge from anions to cations, so they compare only between sites with like neighbours, and to about 0.03 electron. In our tests an imbalance of under 0.2 electron followed the gradient poorly.", "At Ca, La and Mg, a coarser mesh of k-points may change the gradient by up to a quarter, or by 0.04 × 10²¹ V/m² where it is small."]}, "run_times": {"this_property": ["r²SCAN+rVV10 single point with electric field gradients (5 atoms, 2,816 k-points): 10 s on 16 vCPUs (AMD EPYC).", "r²SCAN+rVV10 single point with electric field gradients (5 atoms, 1,400 k-points): 17 s on 4 vCPUs (AMD EPYC).", "r²SCAN+rVV10 single point (5 atoms, 640 k-points): 15 s on 4 vCPUs (AMD EPYC).", "Together these used 4.8 vCPU-minutes."]}}